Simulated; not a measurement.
{"formula": "Ag3ZrF7", "space_group": "Cm", "property": "Seebeck coefficient against doping and temperature", "of": {"carriers": "electrons"}, "method": {"name": "Boltzmann equation at a constant relaxation time, on r²SCAN's bands with spin–orbit coupling", "program": "The DFT code and BoltzTraP2 26.3.1", "known_error": "In our only tests with gaps over 1 eV in r²SCAN, on three oxides and TiCoSb, whose gaps reach 2.2 eV, it fell short of all 14 measured coefficients, typically by a third."}, "notes": ["BoltzTraP2 interpolated the bands from 145 k-points that symmetry leaves distinct, and misses further points near the edges by about 1 meV.", "Each mass is that of one parabolic band with as many electrons and the same conductivity or Seebeck coefficient.", "The values without an axis are for grains of all orientations side by side. In so low a symmetry the axes are the conductivity's principal ones, which are found anew at each doping and temperature.", "While one sign of carrier conducts, the coefficient depends on how the relaxation time changes with energy, and not on its length. The second set of values has scattering in proportion to the density of states, which in doped crystals missed measurements by more, nearly always falling short, and sometimes had the wrong sign.", "The highest power factor is sought among the dopings of 10¹⁷ to 10²¹ per cm³ that give the coefficient the carriers' own sign, and leave the Fermi level within 0.5 eV of the gap.", "Doping only moves the Fermi level in the static crystal's bands, which is crude at 10²¹ per cm³. Phonon drag and polarons are left out, and whether the crystal can be so doped or so heated isn't calculated.", "The remaining notes are on the crystal's structure and ground state.", "r²SCAN puts Cu's and Ag's filled d levels too high, so such a compound's gap is typically 1 to 2 eV too narrow, and can close."], "values": {"net_doping_per_cm3": [1e+18, 1e+19, 1e+20, 1e+21], "seebeck_coefficient_microvolt_per_K": {"300 K": [-448, -254, -93, -22], "600 K": [-539, -342, -159, -44], "900 K": [-592, -395, -205, -65]}, "seebeck_coefficient_with_scattering_by_density_of_states_microvolt_per_K": {"300 K": [-398, -209, -63, -8], "600 K": [-489, -294, -118, -17], "900 K": [-541, -344, -158, -27]}, "seebeck_coefficient_by_axis_microvolt_per_K": {"best conducting": {"300 K": [-448, -254, -93, -22], "600 K": [-538, -341, -158, -44], "900 K": [-592, -394, -204, -65]}, "second": {"300 K": [-449, -255, -94, -23], "600 K": [-540, -344, -161, -47], "900 K": [-595, -397, -208, -69]}, "third": {"300 K": [-448, -254, -93, -21], "600 K": [-538, -341, -158, -41], "900 K": [-590, -393, -203, -58]}}, "conductivity_over_relaxation_time_1e18_per_ohm_m_s": {"300 K": [0.04, 0.39, 3.8, 32], "600 K": [0.038, 0.38, 3.7, 31], "900 K": [0.037, 0.37, 3.6, 31]}, "conductivity_over_relaxation_time_by_axis_1e18_per_ohm_m_s": {"best conducting": {"300 K": [0.047, 0.47, 4.6, 37], "600 K": [0.046, 0.46, 4.4, 37], "900 K": [0.044, 0.44, 4.3, 36]}, "second": {"300 K": [0.038, 0.38, 3.7, 32], "600 K": [0.037, 0.37, 3.6, 32], "900 K": [0.036, 0.36, 3.5, 31]}, "third": {"300 K": [0.034, 0.34, 3.3, 26], "600 K": [0.033, 0.32, 3.2, 25], "900 K": [0.031, 0.31, 3.0, 25]}}, "fermi_level_above_the_conduction_band_bottom_eV": {"300 K": [-0.07, 0.0, 0.1, 0.46], "600 K": [-0.2, -0.07, 0.08, 0.46], "900 K": [-0.34, -0.16, 0.05, 0.44]}, "conductivity_mass_in_electron_masses": {"300 K": [0.71, 0.71, 0.73, 0.89], "600 K": [0.73, 0.74, 0.75, 0.9], "900 K": [0.76, 0.76, 0.78, 0.92]}, "seebeck_mass_in_electron_masses": {"300 K": [0.7, 0.7, 0.71, 0.74], "600 K": [0.71, 0.71, 0.72, 0.74], "900 K": [0.72, 0.72, 0.72, 0.74]}, "highest_power_factor_over_relaxation_time_1e10_W_per_m_K2_s": {"300 K": 3.5, "600 K": 9.6, "900 K": 17}, "doping_at_that_power_factor_per_cm3": {"300 K": 5e+19, "600 K": 1e+20, "900 K": 3e+20}, "seebeck_coefficient_at_that_power_factor_microvolt_per_K": {"300 K": -131, "600 K": -133, "900 K": -139}, "gap_of_these_bands_eV": 2.0}, "structure": {"cell": {"a": 7.73, "b": 7.612, "c": 6.272, "beta": 119.99}, "sites": [["Ag", "2a", 0, 0, 0], ["Ag", "4b", 0.0103, 0.214, 0.6062], ["Zr", "2a", 0.5563, 0, 0.1073], ["F", "2a", 0.3392, 0, 0.2043], ["F", "2a", 0.6304, 0, 0.8292], ["F", "2a", 0.8697, 0, 0.2804], ["F", "4b", 0.1453, 0.2884, 0.338], ["F", "4b", 0.3651, 0.1892, 0.8626]], "relaxed_in": "r²SCAN", "starting_structure": "a calculated one from the Alexandria database"}, "ground_state": {"method": "r²SCAN", "program": "dft", "energy_above_hull_meV_per_atom": 15, "magnetic_order": "none"}, "notes_on_the_results": {"notes": ["The bands have a gap of 2.00 eV, against a gap of 2.11 eV without spin–orbit coupling.", "Within 0.3 eV of their bottom, the conduction bands have minima at Γ (one valley)."]}, "run_times": {"this_property": ["r²SCAN+SOC single point with band energies, 3 runs (11 atoms, 60 k-points): from 8 s (bands at 25 k-points) to 23 s (bands at 86 k-points) on 16 vCPUs (AMD EPYC), summing to 49 s.", "BoltzTraP2, band interpolation and Boltzmann transport (11 atoms, 24 bands, 145 irreducible k-points): 10 s on 4 vCPUs (AMD EPYC).", "BoltzTraP2, band interpolation and search for valleys (11 atoms, 24 bands, 145 irreducible k-points): 3 s on 4 vCPUs (AMD EPYC).", "Together these used 14 vCPU-minutes."]}}